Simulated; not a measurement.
{"formula": "SmVO4", "space_group": "I4_1/a", "property": "relaxed structure and formation energy", "method": {"name": "r²SCAN", "program": "our DFT code", "known_error": "On compounds of trivalent lanthanides with 4f in the core in our tests, it missed measured volumes by 1.5% and five formation enthalpies by 0.1 eV per atom on average. Its competing phases and elements may have used one too. Put on one zero, their energies agreed within 0.13 meV per atom in nine of ten, but about one magnetic run in fifty ended in another state."}, "notes": ["A learned potential took the relaxation's first steps, and DFT finished it. No distortion of lower symmetry was looked for, except any that an order of spins or orbitals brings, so the crystal may be unstable against one.", "The hull is built from a list of measured and predicted phases of these elements, in the same method. Most of those were relaxed by a learned potential and then loosely by DFT, which in a few left the potential's cell as it was.", "The formation energy is relative to rhombohedral Sm, bcc V and O₂ molecules.", "A real form can lie above another if it is made at high pressure or temperature. DFT can also misrank two forms, as r²SCAN puts rutile above anatase, and hcp Co above bcc.", "Sm is calculated as trivalent, with its 4f electrons held in the core, so their moment and levels are left out. Its PAW file is pslibrary's, regenerated with an added f projector that was set by agreement with VASP.", "Holding 4f in the core leaves false steps in formation energy from one lanthanide to the next. In our tests against measurement, and relative to La₂O₃, the sesquioxides in plain r²SCAN are bound too weakly by 0.4 eV for each Pr, 0.25 for Nd and 0.1 for Sm, and too strongly by up to 0.1 for Tb to Er and 0.2 for Tm. Gd's and Lu's, with 4f in the valence, are 0.15 and 0.2 too weak on that scale. The steps are smaller in alloys. The energy above the hull mostly cancels these steps. A frozen 4f shell overstates the lanthanides' contraction. In our r²SCAN tests against measured cells, insulators' volumes were typically 2% too large with Pr or Nd and 1 to 2% too small with Dy to Tm, against 0.5% too large with Y, La or Lu. Sm's empty 4f level may really lie below the conduction band, and narrow the gap.", "The gap in r²SCAN is usually too narrow, unless a real 4f level lies inside it."], "values": {"formation_energy_eV_per_atom": -3.259, "energy_above_hull_meV_per_atom": 21, "band_gap_eV": 3.31, "gap_is_direct": false, "least_direct_gap_eV": 3.33, "density_g_per_cm3": 5.91, "volume_Å3_per_atom": 12.42, "magnetic_order_without_4f_moments": "none", "dimensions_of_bonding": 3, "is_polar": false, "nearest_neighbours_Å": {"V–O": 1.72, "Sm–O": 2.42}, "neighbours": {"Sm": "8 O (4 at 2.42 and 4 at 2.44 Å) [SmO₈ triangular dodecahedron]", "V": "4 O at 1.72 Å [VO₄ tetrahedron, angles 106 to 116°]", "O": "1 V at 1.72 Å and 2 Sm at 2.42 and 2.44 Å"}, "shortest_distances_of_other_pairs_Å": {"Sm–V": 3.6, "Sm–Sm": 3.84, "V–V": 3.84}, "lowest_mixture_of_other_formulas": [{"formula": "Sm5V2O12", "space_group": "C2/m", "share_of_atoms": 0.633, "formation_energy_eV_per_atom": -3.441, "structure_is_from": "Alexandria"}, {"formula": "V2O5", "space_group": "P4/n", "share_of_atoms": 0.35, "formation_energy_eV_per_atom": -2.478, "structure_is_from": "our own calculations"}, {"formula": "O2", "space_group": "C2/m", "share_of_atoms": 0.017, "formation_energy_eV_per_atom": -0.028, "structure_is_from": "the Materials Project"}], "energy_above_that_mixture_meV_per_atom": -212}, "measured": ["The measured bulk modulus is 133 GPa, at room temperature, by x-ray diffraction under pressure (quoted by Errandonea and Garg, arXiv:1805.12418, 2018).", "Measured on SmVO4 (I41/amd): volume 13.89 Å³/atom (diffraction)."], "structure": {"origin_choice": 2, "cell": {"a": 5.095, "c": 11.484}, "sites": [["Sm", "4a", 0, 0.25, 0.125], ["V", "4b", 0, 0.25, 0.625], ["O", "16f", 0.138, 0.0009, 0.2957]], "relaxed_in": "r²SCAN", "before_relaxation": {"source": "a calculated one from the Materials Project", "space_group": "I4_1/a", "origin_choice": 2, "cell": {"a": 5.091, "c": 11.455}, "sites": [["Sm", "4a", 0, 0.25, 0.125], ["V", "4b", 0, 0.25, 0.625], ["O", "16f", 0.1407, 0.0013, 0.2953]]}}, "notes_on_the_results": {"notes": ["Through its 8 O, Sm shares edges with 4 Sm, and corners with 8 V. Through its 4 O, V shares corners with 8 Sm.", "The crystal lies 21 meV per atom above another structure of this formula, a measured one (COD 1527826) in space group I4_1/amd. That structure has a formation energy of −3.280 eV per atom and 14.0 Å³ per atom, and is listed with 12 atoms in its primitive cell. On its own mesh of k-points, that structure's gap is 3.4 eV in r²SCAN.", "The V₂O₅ in the mixture lies 12 meV per atom below a measured form, which is in space group Pmmn (COD 2020756).", "The relaxed crystal is itself among the listed phases, one from the Materials Project, and the Materials Project or the COD lists a sample in its space group.", "No moments survive from a start with parallel spins.", "The band gap is indirect, from Γ to the zone-boundary point k = (0, 0, 1). The least direct gap lies at Γ. Here k is in the reciprocal axes of the conventional cell."]}, "run_times": {"relaxation_and_ground_state": ["The learned potential PET-OMat, first guess at the structure, which DFT may not use (12 atoms): 8 s on 4 vCPUs (Intel Xeon).", "Our DFT code, r²SCAN single point, 2 runs (12 atoms): 7 s (75 k-points, spin-polarised) and 7 s (256 k-points) on 4 vCPUs (AMD EPYC).", "Our DFT code, r²SCAN relaxation (12 atoms, 75 k-points, 6 steps): 8 s on 4 vCPUs (AMD EPYC).", "Our DFT code, r²SCAN single point with band energies, 2 runs (12 atoms, 75 k-points): 5 s (bands at 6 k-points) and 7 s (bands at 80 k-points) on 4 vCPUs (AMD EPYC).", "Together these used 2.8 vCPU-minutes."]}}